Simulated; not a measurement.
{"step": "CH2C* + O* → CHC* + OH*", "face": "Ru(10-15)", "about": "Part of a network of reactions for the thermal atomic layer deposition of Ru on itself. The slab was cut from the crystal at rev-vdW-DF2's lattice (a = 2.711, c = 4.276 Å), and is 7.2 Å thick, with its lowest 50% of atoms held. It has narrow (0001) terraces, between steps of both close-packed sorts. In rev-vdW-DF2's tests of this slab with Cl, CO and an adatom, a finer k-mesh than the energies' moved an energy of adsorption by up to 0.01 eV (0.6%), a wider cell (where the site was the same) by 0.01 eV (0.6%), and more held layers by 0.13 eV (7.0%), where the percentages are of those energies' mean size.", "method": "Plane-wave PAW DFT in our DFT code. rev-vdW-DF2 made the structures and vibrations, from starts that learned potentials proposed, and r²SCAN+rVV10, optB88-vdW and RPBE are single points on those structures. optB88-vdW is close kin to rev-vdW-DF2, so their agreement shows little, and RPBE has no dispersion, so it binds large fragments too weakly. A star marks what is adsorbed. Each fragment is alone in its cell on a clean face, where a film that grows is crowded and rough. Energies are electronic, with no zero-point energy unless they say so. The slab is Ru80, with its lowest 40 atoms held, in a cell of 1.35 nm² by 22.5 Å, with a dipole correction. Its k-mesh is 2×2 shifted for structures and 3×3 for energies, which are extrapolated from a Gaussian smearing of 0.2 eV. Each energy had a search for lower electronic states. rev-vdW-DF2's also tested for a magnet, and the other methods have spin only where it found one. Wavenumbers are with the slab held still, so by the reduced mass the stretch of a bond to one of its atoms is too low, by up to about half where that atom is much the lighter. Reactants and products are each at their lowest found, and apart, from runs that aren't among those timed here. Atoms count as bonded within 1.22 times the sum of their covalent radii plus 0.1 Å, and hollows of different stacking aren't told apart.", "search": "The learned potential PET-MAD began 18 scans and 40 guesses with the bonds half made, and refined the lowest, which it also tried at 24 other places. Another learned potential climbed from 32 copies of the lowest tops. DFT tried 1 of the lowest paths, and a lower one may exist. Moves between sites and conformers are taken to be faster than the step. One calculator jumped between all these structures, which is the likely cause of any warning on its trajectory's energy.", "known_errors": ["Against 15 barriers of small molecules on Ru, Rh, Ir and NiAl, derived from measurements (three are those of functionals that match molecular beams, one of them RPBE), the mean absolute error was 0.41 eV (46% of the mean size) in rev-vdW-DF2, 0.50 (55%) in r²SCAN+rVV10, 0.35 (39%) in optB88-vdW and 0.16 (18%) in RPBE. On average rev-vdW-DF2 put the 7 from the gas 0.56 eV (77%) too low, the 5 splittings on the surface 0.29 eV (31%) too low and the 3 recombinations 0.28 eV (22%) too high. In rev-vdW-DF2, 29 differences between them of over 0.2 eV (0.87 on average) were 58% off, and 86% had the right sign. So rev-vdW-DF2 missed our pass mark (0.2 eV and 25%, with differences under 50% off and 85% right in sign). RPBE met it. Trends between faces are barely tested. No measured case had a halogen, a precursor or a large ligand, or was on Mo or a silicide.", "A random 162 steps were searched again on PET-MAD alone, about three times as hard and from another seed. In rev-vdW-DF2 its top was over 0.1 eV lower (about 14% of a typical barrier) in 24, and that much higher in 11. Only 10 of the lower ones were converged saddles that lead to the products, and those were at most 0.5 eV lower.", "As a test of the program alone, VASP made r²SCAN+rVV10 single points on the same structures for 1099 steps of smaller fragments without spin. Its barriers differed from our DFT code's by a mean 0.004 eV (0.6% of their mean size), and by at most 0.03."], "outcome": "The top is a saddle that was converged on DFT's forces, with a negative curvature along its mode. DFT relaxations from its two sides gave the structures before and after it. Those could stop at 0.05 eV/Å, so either may be a shelf and no true minimum.", "top_above_the_reactants_eV": {"rev-vdW-DF2": 1.47, "r²SCAN+rVV10": 1.56, "optB88-vdW": 1.52, "RPBE": 1.47, "range": "0.09 eV, 6% of their mean size (0.09 eV without RPBE)"}, "reaction_energy_eV": {"rev-vdW-DF2": -0.1, "r²SCAN+rVV10": -0.12, "optB88-vdW": -0.1, "RPBE": -0.15, "range": "0.05 eV, 43% of their mean size (0.02 eV without RPBE)", "signs": "agree"}, "rates": {"about": "By transition-state theory, at kT/h over the highest in free energy of the top and the two sides, with no tunnelling, diffusion or count of equivalent paths. Where two fragments meet, a constant is per site, and is to be multiplied by both coverages. The adsorbate's atoms vibrate harmonically on a rigid slab, with imaginary modes and those under 50 cm⁻¹ raised to that, which understates the entropy of what is loosely bound.", "°C": [200, 300, 400], "forward": {"rev-vdW-DF2_zero_point_change_to_the_top_eV": -0.12, "rev-vdW-DF2_prefactor_over_the_top_at_300_°C_per_s": "1.3e+13", "log10_rate_constant_per_s": {"rev-vdW-DF2": [-1.3, 1.3, 3.1], "r²SCAN+rVV10": [-2.3, 0.5, 2.4], "optB88-vdW": [-1.8, 0.8, 2.7], "RPBE": [-1.3, 1.3, 3.1], "range": [1.0, 0.8, 0.7], "range_without_RPBE": [1.0, 0.8, 0.7]}}, "backward": {"rev-vdW-DF2_zero_point_change_to_the_top_eV": -0.14, "rev-vdW-DF2_prefactor_over_the_top_at_300_°C_per_s": "4.8e+12", "log10_rate_constant_per_s": {"rev-vdW-DF2": [-2.6, 0.1, 2.0], "r²SCAN+rVV10": [-3.8, -0.9, 1.1], "optB88-vdW": [-3.1, -0.3, 1.7], "RPBE": [-3.1, -0.3, 1.7], "range": [1.2, 1.0, 0.9], "range_without_RPBE": [1.2, 1.0, 0.9]}}}, "in_rev-vdW-DF2": {"apart": {"CH2C*": "C to 3 Ru; C to 2 Ru", "O*": "O to 2 Ru", "CHC*": "C to 3 Ru; C to 2 Ru", "OH*": "O to 2 Ru"}, "along_the_path": {"before": {"eV_against_the_top_on_the_structures_mesh": -1.08, "parting_C2–H4_Å": 1.11, "forming_H4–O5_Å": 2.67, "bonded": "C to 3 Ru; C to 1 Ru; O to 2 Ru"}, "top": {"eV_against_the_top_on_the_structures_mesh": 0.0, "parting_C2–H4_Å": 1.57, "forming_H4–O5_Å": 1.4, "bonded": "C to 3 Ru; C to 2 Ru; H to 1 Ru; O to 2 Ru"}, "after": {"eV_against_the_top_on_the_structures_mesh": -1.47, "parting_C2–H4_Å": 3.07, "forming_H4–O5_Å": 0.98, "bonded": "C to 3 Ru; C to 2 Ru; O to 2 Ru"}}, "at_the_top": {"bonds_to_the_slab_Å": {"C1–Ru(s)": [2.02, 2.05, 2.07], "C2–Ru(s)": [2.19, 2.2], "H4–Ru(s)": [1.77], "O5–Ru(s)": [1.94, 2.09]}, "own_bonds_Å": {"C1–C2": 1.44, "C2–H3": 1.1}, "bader_charge_e": -1.36, "bader_charges_e": {"C1": -0.49, "C2": -0.36, "H3": 0.08, "H4": 0.29, "O5": -0.87}, "work_function_eV": {"clean": 4.87, "with_it": 4.93}, "d_band_centre_of_the_bonded_atoms_when_clean_eV": -1.43, "largest_move_of_a_slab_atom_Å": 0.14, "wavenumbers_cm-1": "1564i 117 250 279 366 392 430 491 510 689 805 1010 1097 1552 2952", "structure_Å": "C1 0.00 0.00 -0.03; C2 1.10 0.12 0.89; H3 0.91 0.36 1.95; H4 1.60 -1.32 1.26; O5 2.33 -2.51 1.33; Ru(s) 0.15 1.45 -1.50; Ru(s) 0.47 -1.34 -1.51; Ru(s) -1.93 -0.19 -0.62; Ru(s) 2.39 1.59 -0.09; Ru(s) 2.74 -1.00 -0.05; Ru(s) 2.98 -3.70 -0.05"}}, "run_times": ["a search for a fragment's poses with the learned potential PET-MAD (84 atoms): 197 s on 16 vCPUs (AMD EPYC).", "a search for a step's saddles with the learned potential PET-MAD (85 atoms): 1,003 s on 16 vCPUs (AMD EPYC).", "rev-vdW-DF2 search for a saddle and its ends in our DFT code, with the learned potential PET-MAD choosing the steps (85 atoms): 773 s on 16 vCPUs (AMD EPYC).", "rev-vdW-DF2 relaxation of a slab in our DFT code (80 atoms): 45 s on 16 vCPUs (AMD EPYC).", "rev-vdW-DF2 single point on a slab in our DFT code, with a search for lower electronic states, 3 runs (80 to 85 atoms): 29 to 445 s each on 16 vCPUs (AMD EPYC).", "r²SCAN+rVV10 single point on a slab in our DFT code, with a search for lower electronic states, 2 runs (80 to 85 atoms): 156 to 622 s each on 16 vCPUs (AMD EPYC, Intel Xeon).", "optB88-vdW single point on a slab in our DFT code, with a search for lower electronic states, 2 runs (80 to 85 atoms): 54 to 61 s each on 16 vCPUs (AMD EPYC).", "RPBE single point on a slab in our DFT code, with a search for lower electronic states, 2 runs (80 to 85 atoms): 37 to 90 s each on 16 vCPUs (AMD EPYC, Intel Xeon).", "searches for saddles and their ends with a learned potential, and not DFT (85 atoms): 21 s on one shared H100.", "rev-vdW-DF2 force constants of an adsorbate by finite differences in our DFT code (85 atoms): 1,363 s on 16 vCPUs (Intel Xeon)."]}